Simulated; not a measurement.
{"formula": "SrO", "space_group": "Fm-3m", "property": "Seebeck coefficient against doping and temperature", "of": {"carriers": "electrons"}, "method": {"name": "Boltzmann equation at a constant relaxation time, on r²SCAN's bands with spin–orbit coupling", "program": "The DFT code and BoltzTraP2 26.3.1", "known_error": "In our only tests with gaps over 1 eV in r²SCAN, on three oxides and TiCoSb, whose gaps reach 2.2 eV, it fell short of all 14 measured coefficients, typically by a third."}, "notes": ["BoltzTraP2 interpolated the bands from 190 k-points that symmetry leaves distinct, and misses further points near the edges by about 1 meV.", "Each mass is that of one parabolic band with as many electrons and the same conductivity or Seebeck coefficient.", "While one sign of carrier conducts, the coefficient depends on how the relaxation time changes with energy, and not on its length. The second set of values has scattering in proportion to the density of states, which in doped crystals missed measurements by more, nearly always falling short, and sometimes had the wrong sign.", "The highest power factor is sought among the dopings of 10¹⁷ to 10²¹ per cm³ that give the coefficient the carriers' own sign, and leave the Fermi level within 0.5 eV of the gap.", "Doping only moves the Fermi level in the static crystal's bands, which is crude at 10²¹ per cm³. Phonon drag and polarons are left out, and whether the crystal can be so doped or so heated isn't calculated.", "The remaining notes are on the crystal's structure and ground state.", "The gap in r²SCAN is typically 20 to 30% too narrow, by our tests."], "caution": "The crystal's structure or ground state is in some doubt; see the notes after the results.", "values": {"net_doping_per_cm3": [1e+18, 1e+19, 1e+20, 1e+21], "seebeck_coefficient_microvolt_per_K": {"300 K": [-517, -321, -141, -36], "600 K": [-607, -409, -218, -71], "900 K": [-660, -462, -267, -102]}, "seebeck_coefficient_with_scattering_by_density_of_states_microvolt_per_K": {"300 K": [-468, -274, -106, -23], "600 K": [-561, -364, -177, -47], "900 K": [-613, -416, -224, -71]}, "conductivity_over_relaxation_time_1e18_per_ohm_m_s": {"300 K": [0.054, 0.54, 5.4, 52], "600 K": [0.053, 0.53, 5.3, 52], "900 K": [0.053, 0.53, 5.3, 51]}, "fermi_level_above_the_conduction_band_bottom_eV": {"300 K": [-0.09, -0.03, 0.06, 0.29], "600 K": [-0.23, -0.12, 0.02, 0.29], "900 K": [-0.4, -0.22, -0.03, 0.28]}, "conductivity_mass_in_electron_masses": {"300 K": [0.52, 0.52, 0.52, 0.54], "600 K": [0.53, 0.53, 0.53, 0.55], "900 K": [0.53, 0.53, 0.54, 0.55]}, "seebeck_mass_in_electron_masses": {"300 K": [1.2, 1.2, 1.2, 1.2], "600 K": [1.2, 1.2, 1.2, 1.2], "900 K": [1.2, 1.2, 1.2, 1.2]}, "highest_power_factor_over_relaxation_time_1e10_W_per_m_K2_s": {"300 K": 11, "600 K": 30, "900 K": 55}, "doping_at_that_power_factor_per_cm3": {"300 K": 1e+20, "600 K": 3e+20, "900 K": 6e+20}, "seebeck_coefficient_at_that_power_factor_microvolt_per_K": {"300 K": -128, "600 K": -132, "900 K": -132}, "gap_of_these_bands_eV": 3.78}, "structure": {"cell": {"a": 5.16}, "sites": [["Sr", "4a", 0, 0, 0], ["O", "4b", 0.5, 0.5, 0.5]], "relaxed_in": "r²SCAN", "starting_structure": "a measured one from the Crystallography Open Database"}, "ground_state": {"method": "r²SCAN", "program": "dft", "energy_above_hull_meV_per_atom": 0, "magnetic_order": "none"}, "notes_on_the_results": {"notes": ["The bands have a gap of 3.78 eV, against a gap of 3.80 eV without spin–orbit coupling.", "Within 0.3 eV of their bottom, the conduction bands have minima at X (3 valleys). Valleys with a barrier of under 15 meV between them count as one.", "The remaining notes are on the crystal's structure and ground state.", "Learned potentials relaxed some other structures of this formula and put them higher, and DFT didn't calculate them, so one may still be lower."]}, "run_times": {"this_property": ["r²SCAN+SOC single point with band energies, 3 runs (2 atoms, 7×7×7 k-mesh): from 5 s (bands at 47 k-points) to 8 s (bands at 110 k-points) on 4 vCPUs (AMD EPYC), summing to 19 s.", "BoltzTraP2, band interpolation and Boltzmann transport (2 atoms, 4 bands, 190 irreducible k-points): 10 s on 4 vCPUs (Intel Xeon).", "BoltzTraP2, band interpolation and search for valleys (2 atoms, 4 bands, 190 irreducible k-points): 6 s on 4 vCPUs (Intel Xeon).", "Together these used 2.3 vCPU-minutes."]}}